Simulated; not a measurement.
{"formula": "C16H14N4S2", "space_group": "Pc", "property": "refractive index and optical absorption", "method": {"name": "r²SCAN+rVV10 by independent particles, moved to HSE06's gap, without excitons, local fields, phonons or spin–orbit coupling", "program": "dft", "known_error": "In our tests on three crystals of molecules or rare-gas atoms the refractive index was 6 to 9% too high, partly because their relaxed cells are denser than the measured ones."}, "notes": ["Local fields, which are strong in a molecule or a molecular ion, would lower the index most along its bonds, and can halve the birefringence.", "The onsets rest on HSE06's gap, which is too narrow in such crystals, and leave out excitons, which lower a real edge and so take back much of that error, or reverse it. In our two tests, that gap lay 0.3 and 0.4 eV above the measured edge of absorption.", "Coordinates of k are in the reciprocal axes of the conventional cell.", "The remaining notes are on the crystal's structure and ground state.", "In a crystal of molecules, the gap in r²SCAN+rVV10 was typically 35 to 45% narrower than by G₀W₀ in our tests."], "structure": {"cell": {"a": 13.866, "b": 4.485, "c": 12.024, "beta": 103.61}, "sites": [["C", "2a", 0, -0.0109, 0], ["C", "2a", 0.0603, 0.1134, 0.602], ["C", "2a", 0.1281, 0.2554, 0.9651], ["C", "2a", 0.1577, -0.0168, 0.1274], ["C", "2a", 0.292, 0.4084, 0.4404], ["C", "2a", 0.3666, 0.4178, 0.8944], ["C", "2a", 0.3713, 0.4561, 0.7806], ["C", "2a", 0.4343, 0.2261, 0.9643], ["C", "2a", 0.4414, 0.3022, 0.7375], ["C", "2a", 0.5055, 0.0727, 0.9216], ["C", "2a", 0.5078, 0.1102, 0.8071], ["C", "2a", 0.5773, 0.1375, 0.4955], ["C", "2a", 0.7112, 0.4581, 0.2616], ["C", "2a", 0.7424, 0.1787, 0.1182], ["C", "2a", 0.8107, 0.4694, 0.7971], ["C", "2a", 0.8731, 0.4098, 0.2338], ["H", "2a", 0.0325, 0.2596, 0.6586], ["H", "2a", 0.21, 0.0902, 0.7048], ["H", "2a", 0.2993, 0.4458, 0.5314], ["H", "2a", 0.2997, 0.17, 0.4264], ["H", "2a", 0.3201, 0.3925, 0.2256], ["H", "2a", 0.4318, 0.1969, 0.0533], ["H", "2a", 0.4449, 0.3335, 0.6492], ["H", "2a", 0.5617, -0.0117, 0.7723], ["H", "2a", 0.5661, 0.3644, 0.4619], ["H", "2a", 0.5691, 0.1406, 0.5833], ["H", "2a", 0.6575, 0.4557, 0.8063], ["H", "2a", 0.8386, 0.3294, 0.8708], ["H", "2a", 0.9524, 0.4528, 0.2577], ["H", "2a", 0.9229, 0.0795, 0.4735], ["N", "2a", 0.0328, 0.1742, 0.9307], ["N", "2a", 0.1931, 0.1682, 0.0592], ["N", "2a", 0.6755, 0.2805, 0.1719], ["N", "2a", 0.8399, 0.2351, 0.1436], ["S", "2a", 0.1633, 0.5109, 0.871], ["S", "2a", 0.7074, 0.0654, 0.5015]], "relaxed_in": "r²SCAN+rVV10", "starting_structure": "a measured one from the Crystallography Open Database"}, "values": {"refractive_index_at_long_wavelengths": 1.83, "electronic_permittivity": 3.36, "refractive_index_at_589_nm": 1.88, "refractive_index_at_589_nm_by_polarisation": {"along b": 1.79, "perpendicular to the ab plane": 1.92, "along a": 1.95}, "birefringence_at_long_wavelengths": 0.149, "birefringence_at_589_nm": 0.162, "abbe_number": 22, "onset_of_direct_absorption_at_1_per_μm_eV": 4.24, "onset_above_band_gap_eV": 0.3, "onset_of_direct_absorption_at_10_per_μm_eV": 4.56, "direct_absorption_at_589_nm_per_μm": 0, "efficiency_of_an_ideal_solar_cell_0.5_μm_thick_by_direct_absorption_percent": 0.0}, "ground_state": {"method": "r²SCAN+rVV10", "program": "dft", "energy_above_hull_meV_per_atom": 234, "magnetic_order": "none"}, "notes_on_the_results": {"notes": ["Every transition is moved up by 0.86 eV, which makes the least direct gap 4.14 eV, as in HSE06. The band gap in HSE06 is 3.94 eV, and without phonons nothing is absorbed between the two.", "The transition across r²SCAN+rVV10's least direct gap, at the zone-boundary point k = (0.5, 0, 0), is forbidden or nearly so: its Kane energy 2|p|²/m is under 0.01 eV. The first transition at that point whose mean Kane energy is 1 eV or more lies 0.92 eV higher.", "Some polarisation reaches 1 per μm at 4.23 eV, and at 4.47 eV all of them do, a spread of 0.24 eV. The first polarisation lies at 38° from a and the last along b, 90° apart.", "Up to 11 eV, the mean ε₂, smoothed by 0.1 eV, has peaks of 5.4 at 5.1 eV, 3.3 at 6.6 eV, 2.7 at 7.5 eV and 2.4 at 9.3 eV.", "The remaining notes are on the crystal's structure and ground state.", "Its volume ends 7% smaller than in the measured structure from which it began. The calculation leaves out thermal and zero-point expansion."]}, "run_times": {"this_property": ["HSE06 single point with band energies (72 atoms, 15 k-points, bands at 7 k-points): 58 s on 32 vCPUs (Intel Xeon).", "r²SCAN+rVV10 single point with independent-particle optics (72 atoms, 24 k-points, 12-point k-mesh for the optics, 285 bands, k·p interpolation between the k-points): 51 s on 16 vCPUs (Intel Xeon).", "r²SCAN+rVV10 single point with independent-particle optics (72 atoms, 24 k-points, 1 k-point for the optics, 101 empty bands): 40 s on 16 vCPUs (AMD EPYC).", "Together these used 55 vCPU-minutes."]}}